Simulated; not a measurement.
{"subject": "Diffusion of one S adatom on graphene", "series": ["Adatoms on graphene, in which the adatom changes", "S adatoms on free-standing monolayers, in which the monolayer changes"], "substrate": "The cell has C₅₀ and one adatom, in 12.27 × 12.27 Å at 60°, and is 15.5 Å high. The sheet is free-standing, with no atom held, and its unstrained r²SCAN+rVV10 lattice constant is 2.455 Å. The clean slab was relaxed in each semilocal method, also from one random shake, which found nothing lower by over 0.02 eV.", "method": {"r²SCAN+rVV10": "Plane-wave PAW in the DFT code, with a cutoff of 450 eV (the middle of a smooth one), 4 × 4 k-points centred on Γ, Gaussian smearing of 0.05 eV extrapolated to zero, and a dipole correction. Spin is collinear, with a free moment. Each site and saddle is converged to 0.03 eV/Å on DFT's own forces, and each saddle's DFT curvature along its path is negative or nearly zero, unless a doubt says otherwise. Forces had an SCF tolerance of 1e-6 eV an atom, which is looser than the default. Each energy had the default, and the program's search for lower electronic states.", "rev-vdW-DF2": "Converged in the same way at its own lattice constant (+0.4%), with a cutoff of 420 eV. Its points began at r²SCAN+rVV10's, and it had no search of its own for other sites or paths.", "PBEsol": "Converged in the same way at its own lattice constant (+0.2%), with a cutoff of 420 eV. Its points began at r²SCAN+rVV10's, and it had no search of its own for other sites or paths.", "search": "The learned potential PET-MAD-S v1.6.0 and then PET-OMAD-S v1.0.0, corrected to this case's 9 r²SCAN+rVV10 points, proposed the structures. From 4 unlike places it found 1 site and traced 1 path between sites. Exchange with the surface's atoms isn't covered. Every energy here is DFT's, but which sites a saddle joins, and the stability of each point in other directions, rest on that corrected potential.", "left_out": "The energies have no zero-point or thermal part, and no spin–orbit coupling. The cell is neutral, and the surface has no defects but those named."}, "known_errors": ["Against 87 measured barriers on flat faces, mostly of metals, r²SCAN+rVV10's median error is 26% (0.08 eV), more often too high than too low, which misses our mark of 20%. Between cases that share an adatom or a substrate and differ by over 0.1 eV, it has the right order in 169 of 186 pairs, with a mean error of 47% of the mean difference. The measurements have errors too, and those of different laboratories sometimes differ severalfold. Only 9 of them aren't on metals (Ge(001), Si(001), TiO2(110), graphene), and there the median error is 31% (0.09 eV), or 26% in PBEsol.", "Against 26 measured adsorption energies of metal atoms, nearly all on metals, r²SCAN+rVV10's median error is 26% (0.53 eV; always guessing the measured median gives 15%), and it binds too strongly in 21. That misses our mark of 10%.", "A harder search from other starts, begun on another potential, was made for 10 random cases of this sort. It changed 1 of 8 barriers by over 0.03 eV (+0.03 eV), and 1 more had a value in only one of the searches. Rearranged structures are only met by chance, and it met one over 0.1 eV below the usual search's lowest in none of those cases. In one its lowest site was 0.4 eV (15%) higher.", "In 5 random cases on sheets, a wider cell changed barriers by a mean of 0.01 eV (2% of their mean size) and at most 0.02 eV, and adsorption energies by a mean of 0.03 eV (1% of their mean size) and at most 0.08 eV. In 1 case the larger cell gave no barrier."], "meanings": "An adsorption energy is from the clean slab and the free atom, and is negative where the atom binds. A barrier for hopping is the highest saddle on the lowest route that was found from the adatom's lowest site to a copy of it, less that site's energy. A structure counts as rearranged, and not as a site, if an atom of the slab has left its place, or if the adatom lies over 2 Å below where it would touch the slab from above (by covalent radii).", "energies_eV": {"barrier for hopping, in the easiest direction": {"r²SCAN+rVV10": 0.314, "rev-vdW-DF2": 0.27, "PBEsol": 0.396}, "adsorption energy": {"r²SCAN+rVV10": -0.535, "rev-vdW-DF2": -0.77, "PBEsol": -1.023}}, "agreement_between_methods": ["The barrier for hopping spans 0.126 eV among these 3 methods, or 39% of their mean size.", "The adsorption energy spans 0.488 eV among these 3 methods, or 63% of their mean size.", "They agree on the sign of each energy that more than one of them gives."], "rates_per_second": {"about": "At 25, 100, 250 and 400 °C, for crossing one copy of that saddle from the site that its barrier counts from, by transition-state theory with no tunnelling or recrossing. Every method takes r²SCAN+rVV10's prefactors, which treat the adatom alone, on a held slab, as a quantum harmonic oscillator. The prefactors haven't been checked against measurements, and an error of 0.1 eV in a barrier changes a rate 49-fold at 25 °C and 5.6-fold at 400 °C.", "hopping, in the easiest direction": {"prefactor": "1.9e13, 1.8e13, 1.7e13, 1.7e13 (from vibrations of 6.1, 6.2 and 10.6 THz at the site, and 2.5 and 9.5 THz across the saddle)", "r²SCAN+rVV10": "9.2e7, 1.0e9, 1.6e10, 7.7e10", "rev-vdW-DF2": "5.1e8, 4.1e9, 4.4e10, 1.6e11", "PBEsol": "3.8e6, 8.0e7, 2.7e9, 1.9e10", "fastest_over_slowest": "1.3e2, 50, 16, 8.8"}}, "routes_in_r²SCAN+rVV10": {"barrier for hopping, in the easiest direction": "Routes of this height span the whole plane. On the corrected potential one of them has 2 moves, of 1.2 and 1.2 Å, and advances by (-1.2, -2.1) Å."}, "sites_and_saddles_in_r²SCAN+rVV10": {"lowest site": {"place": "a bond's middle", "nearest_neighbours_A": "2 C at 1.91", "height_over_the_clean_slab's_outermost_atom_A": 2.18, "most_displaced_atom_of_the_slab": "C, by 0.42 Å", "adatom's_Bader_charge_e": -0.11, "adatom's_Hirshfeld_moment_muB": 0.0, "change_in_the_work_function_eV": 0.33, "atoms_around_the_adatom_A": "S 0.00 0.00 0.00; C 0.00 0.74 -1.76; C 0.00 -0.74 -1.76; C 1.25 1.43 -2.05; C 1.25 -1.43 -2.05; C -1.25 -1.43 -2.05; C -1.25 1.43 -2.05; C 2.45 0.72 -2.14; C 2.45 -0.72 -2.14; C -2.45 -0.72 -2.14; C -2.45 0.72 -2.14; C 1.23 -2.83 -2.15; C -1.24 -2.83 -2.15; C 1.23 2.84 -2.15; C -1.24 2.84 -2.15; C 0.00 -3.54 -2.15; C 0.00 3.54 -2.15"}, "saddle of the hop": {"energy_over_the_lowest_site_eV": 0.314, "place": "the site above C", "nearest_neighbours_A": "1 C at 1.94", "height_over_the_clean_slab's_outermost_atom_A": 2.28, "most_displaced_atom_of_the_slab": "C, by 0.34 Å", "adatom's_Bader_charge_e": -0.33, "adatom's_Hirshfeld_moment_muB": 0.0, "change_in_the_work_function_eV": 0.82, "adatom's_rough_share_of_the_motion_along_the_path": 0.75, "atoms_around_the_adatom_A": "S 0.00 0.00 0.00; C -0.02 0.02 -1.94; C -0.02 -1.43 -2.16; C 1.23 0.74 -2.16; C -1.27 0.74 -2.17; C 1.20 -2.12 -2.24; C 2.44 0.02 -2.24; C -1.25 -2.12 -2.24; C 1.21 2.14 -2.24; C -2.48 0.02 -2.25; C -1.26 2.14 -2.25; C 2.43 -1.40 -2.26; C -2.48 -1.40 -2.26; C -0.02 2.85 -2.26"}}, "clean_surface": {"work_function_eV": {"r²SCAN+rVV10": 4.27, "rev-vdW-DF2": 4.4, "PBEsol": 4.31}}, "free_atom": {"moment_muB": {"r²SCAN+rVV10": 2.0, "rev-vdW-DF2": 2.0, "PBEsol": 2.0}}, "run_times": ["r²SCAN+rVV10 scan of a sheet's lattice constant in the DFT code (2 atoms): 6 s on 8 vCPUs (AMD EPYC).", "r²SCAN+rVV10 relaxation of a clean slab (50 atoms): 67 s on 16 vCPUs (AMD EPYC).", "search for sites and paths on the learned potential PET-MAD-S v1.6.0 (51 atoms): 83 s on 8 vCPUs (AMD EPYC).", "r²SCAN+rVV10 single points that steer the search in the DFT code (51 atoms): 89 s on 16 vCPUs (AMD EPYC).", "search for sites and paths on the learned potential PET-OMAD-S v1.0.0, corrected to the DFT points so far, 2 runs (51 atoms): 43 to 78 s each on 8 vCPUs (Intel Xeon).", "r²SCAN+rVV10 points that settle a minimum, and its search for lower states, in the DFT code (51 atoms): 168 s on 16 vCPUs (Intel Xeon).", "r²SCAN+rVV10 points that settle a saddle, and its search for lower states, in the DFT code (51 atoms): 237 s on 16 vCPUs (Intel Xeon).", "r²SCAN+rVV10 single point of a clean slab, with the search for lower states, in the DFT code (50 atoms): 53 s on 16 vCPUs (AMD EPYC).", "r²SCAN+rVV10 states of a free atom in the DFT code (1 atoms): 236 s on 8 vCPUs (AMD EPYC).", "r²SCAN+rVV10 single points for the adatom's vibrations in the DFT code, 2 runs (51 atoms): 70 to 80 s each on 16 vCPUs (Intel Xeon).", "rev-vdW-DF2 scan of a sheet's lattice constant in the DFT code (2 atoms): 8 s on 8 vCPUs (AMD EPYC).", "rev-vdW-DF2 relaxation of a clean slab, 2 runs (50 atoms): 6 to 47 s each on 16 vCPUs (AMD EPYC).", "rev-vdW-DF2 single point of a clean slab, with the search for lower states, in the DFT code (50 atoms): 43 s on 16 vCPUs (AMD EPYC).", "rev-vdW-DF2 states of a free atom in the DFT code (1 atoms): 130 s on 8 vCPUs (AMD EPYC).", "rev-vdW-DF2 points that settle a minimum, and its search for lower states, in the DFT code (51 atoms): 174 s on 16 vCPUs (AMD EPYC).", "rev-vdW-DF2 points that settle a saddle, and its search for lower states, in the DFT code (51 atoms): 144 s on 16 vCPUs (AMD EPYC).", "PBEsol scan of a sheet's lattice constant in the DFT code (2 atoms): 5 s on 8 vCPUs (AMD EPYC).", "PBEsol relaxation of a clean slab, 2 runs (50 atoms): 5 to 38 s each on 16 vCPUs (AMD EPYC).", "PBEsol single point of a clean slab, with the search for lower states, in the DFT code (50 atoms): 46 s on 16 vCPUs (AMD EPYC).", "PBEsol states of a free atom in the DFT code (1 atoms): 37 s on 8 vCPUs (AMD EPYC).", "PBEsol points that settle a minimum, and its search for lower states, in the DFT code (51 atoms): 170 s on 16 vCPUs (Intel Xeon).", "PBEsol points that settle a saddle, and its search for lower states, in the DFT code (51 atoms): 156 s on 16 vCPUs (Intel Xeon)."]}